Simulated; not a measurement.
{"formula": "SnGe3O8", "space_group": "Immm", "property": "point defect", "of": {"defect": "interstitial Ge"}, "method": {"name": "r²SCAN supercell at one k-point, searched from several starting structures in PBEsol, relaxed in VASP, given its energies by single points in our DFT code, corrected for its size, and set against HSE06's band edges, with VASP's changes of energy in a larger supercell of 252 atoms", "program": "VASP 6.6.1 for the supercells' structures, with our DFT code for their energies, our DFT code for the band edges and the permittivity, and pydefect 0.10.1 for the correction", "known_error": "This sort of defect wasn't checked systematically, but donors' levels deeper than 0.1 eV were 0.4 eV from measured ones on average, and anion vacancies' 0.6 eV; formation energies were 0.5 eV off for Schottky and Frenkel pairs, nearly all in halides, and a like calculation of neutral oxygen vacancies was 0.8 eV off; those tests had no larger supercell. All those tests but the oxygen vacancies' had VASP's energies for the supercells, and not our DFT code's. The cells weren't relaxed again in our DFT code, which would usually change the energies only slightly."}, "notes": ["Charges from +4 to 0 were calculated, in a supercell of 96 atoms whose images lie 10.8 Å apart. There, at one mean-value k-point, away from Γ, VASP relaxed 33 defect structures with PBEsol, and then, with r²SCAN, the best at each charge that the defect held. A relaxation stops, often at its first step in the second functional, once it is predicted to gain under 4 meV more in the first or 8 meV in the second, and that gain is counted. One that runs out of steps may have up to 50 meV left. The size correction (after Kumagai and Oba) uses a static permittivity of 10.8 to 19.6 by axis.", "The remaining notes are on the crystal's structure and ground state.", "The gap of an oxide of Zn, Cd, In or tetravalent Sn in r²SCAN is often half the real one."], "caution": "Some of these results are doubtful; see the notes after them.", "structure": {"cell": {"a": 5.914, "b": 6.322, "c": 6.424}, "sites": [["Sn", "2a", 0, 0, 0], ["Ge", "2b", 0, 0.5, 0.5], ["Ge", "4f", 0.2527, 0.5, 0], ["O", "4i", 0, 0, 0.3144], ["O", "4j", 0.5, 0, 0.3107], ["O", "8n", 0.2667, 0.1998, 0]], "relaxed_in": "r²SCAN", "starting_structure": "an ordered model of a disordered alloy, made by putting other elements into a structure from the Materials Project or the Crystallography Open Database and relaxing it with the learned potential PET-OMat"}, "values": {"host_band_gap_eV": 3.28, "stable_charges": [4, 2, 1, 0], "further_charges_may_be_stable": true, "transition_levels": [{"charges": "+4/+2", "above_valence_band_eV": 2.27, "below_conduction_band_eV": 1.01}, {"charges": "+2/+1", "above_valence_band_eV": null, "below_conduction_band_eV": null}, {"charges": "+1/0", "above_valence_band_eV": 3.26, "below_conduction_band_eV": 0.02, "kind": "shallow donor"}], "formation_energy_with_fermi_level_at_valence_band_top_eV": {"+4": -6.62, "+3": -3.83, "+2": -2.09, "+1": null, "0": null}, "formation_energy_with_fermi_level_in_mid_gap_eV": -0.06, "growth_for_these_energies": {"favours_the_defect": "most", "chemical_potentials_from_elements_at_0_K_eV": {"Ge": 0.0}, "in_equilibrium_with": ["the phases into which the crystal would decompose, in its place", "elemental Ge"]}, "opposite_growth": {"chemical_potentials_from_elements_at_0_K_eV": {"Ge": -3.25}, "in_equilibrium_with": ["the phases into which the crystal would decompose, in its place", "O₂ gas at 1000 K and 1 bar", "solid SnO₂ from the Materials Project"], "adds_to_formation_energy_eV": 3.25}}, "ground_state": {"method": "r²SCAN", "program": "our DFT code", "energy_above_hull_meV_per_atom": 42, "magnetic_order": "none"}, "notes_on_the_results": {"notes": ["Aligned by the mean electrostatic potential, HSE06's valence-band top lies 0.92 eV below r²SCAN's, and its conduction-band bottom 0.29 eV above r²SCAN's, whose gap is 2.07 eV with the supercell's settings. These values leave out spin–orbit coupling, which hardly changes the ground state's gap. Unless it is said below, a deep level stays put while those edges move, so its depth changes by that edge's shift.", "The formation energies and levels are from single points in our DFT code with r²SCAN, at the same k-point, on the structures that VASP relaxed: the perfect cell's and the defect's at charges of +4, +3, +2 and 0, and also as the trapped electron distorts it. The elements' energies are our DFT code's too, as the chemical potentials are. The structures, the spins, the orbitals that decide which states count, the band masses and the changes in the larger supercell are VASP's. So are r²SCAN's own gap and band edges above.", "With r²SCAN, VASP also relaxed the states that are stable or nearly so in a larger supercell, of 252 atoms whose images lie 14.1 Å apart, and corrected them likewise. That changed their energies by −0.10 eV at +4, −0.16 eV at +3 and −0.23 eV at +2. The results include those changes, while the structures and any other state's energy are the first cell's. A still larger cell might move the formation energy by up to as much again, either way.", "The level (+4/+2) takes more than one electron at once (negative U), and there the charge +3 lies 0.53 eV higher. The level (+1/0) is shallow: no deeper state of its electron was found by a search that began in PBEsol, and a hydrogen-like model with a calculated band mass of 0.25 free-electron masses binds it by roughly 0.017 eV.", "At a charge of +2, it has 4 O at 1.81 to 1.99 Å, and one Ge atom has moved 1.1 Å away from it. At a charge of +4, it has 4 O at 1.73 to 1.82 Å, and one Ge atom has moved 1.7 Å away from it.", "These energies put the crystal 42 meV per atom above its competing phases of other formulas, so it is taken as level with them, which narrows the chemical potentials' range or fixes them.", "No run was made at a negative charge, since the search stops where PBEsol shows no level of the defect's own for more electrons, so such a state isn't ruled out.", "O₂ is taken as no richer than at 1000 K and 1 bar, and all else is at 0 K. With the Fermi level near enough to the valence-band top its energy is below zero, so it would form until it had pushed the Fermi level back.", "The size correction reaches 2.7 eV in the first supercell, so the energy at a charge of +4 and +3 is less sure. Only its likeliest places were calculated, so a lower one may have been missed. Only the nearest neighbours are listed, so longer bonds may be left out. HSE06 often makes so wide a gap too narrow, by a few tenths of an eV or, in the widest, by over 2 eV, so levels may lie further from one edge or both than is given, and one just inside the true gap may be missed. The edges' error also passes into the formation energies of charged states, and of those with a shallow or localised carrier.", "At some charges this defect may be lower with a carrier that traps itself beside it, since such a trap wasn't sought at every charge. So the values that this is likeliest to change aren't given, and the others are for the structures that were found."]}, "run_times": {"this_property": ["Our DFT code, r²SCAN single point, 7 runs: from 5 s (12 atoms, 72 k-points) to 66 s (97 atoms, 1 k-point, spin-polarised, charged cell) on 4 vCPUs (Intel Xeon), summing to 3.7 min.", "Our DFT code, HSE06 single point (12 atoms, 108 k-points): 17 s on 16 vCPUs (AMD EPYC).", "Our DFT code, r²SCAN single point with band energies, 2 runs (12 atoms, 192 k-points): 6 s (bands at 4 k-points) and 11 s (bands at 18 k-points) on 4 vCPUs.", "Our DFT code, r²SCAN DFPT Γ-point phonons, permittivity and Born charges with their ground state (12 atoms, 5×5×5 k-mesh, further k-points of its own for the field's response): 95 s on 4 vCPUs (Intel Xeon 6975P-C).", "pydefect, finite-size charge corrections, 36 runs: 2 to 4 s each on 4 vCPUs, summing to 89 s.", "Its runs, timed or not, include those on the perfect crystal, and any on an element, but not those behind its hull of competing phases."]}}